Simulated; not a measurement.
{"material": "amorphous Hf₀.₅Zr₀.₅O₁.₇₁N₀.₁₉ on 4H-SiC", "family": "amorphous insulators on GaN and silicon carbide", "design": {"channel": "4H-SiC", "host": "Zr", "guest": "Hf", "share": 0.5, "nitrogen": 0.1}, "what": "one periodic stack of amorphous Hf₀.₅Zr₀.₅O₁.₇₁N₀.₁₉ and 4H-SiC(0001), with two interfaces", "formula": "Hf16Zr16C120H24N8O64Si120", "method": "Quenched from the melt with the learned potential PET-MAD, and partly relaxed in r²SCAN with the channel's inner planes held. The barriers use this stack's line-up, HSE06 edges for the channel, and dielectric-dependent PBE0 edges for the vibrating glass. The channel is two mirrored halves, whose backs are capped with hydrogen and face each other across a gap.", "check_against_measurements": {"summary": "Barriers for holes were compared with 18 photoemission values from three groups, mostly of simple oxides on GaN. A change of insulator within one group's values was 0.63 eV off, against 1.03 eV for predicting no change, but among the metal oxides alone it was hardly better than predicting no change. Barriers for electrons failed the same check (1.6 eV off, no better than no change), and oxynitrides, the interface's own dipole and the other properties are unchecked.", "properties": {"barrier for holes": {"bar": "missed, with an error in a change of 0.63 eV, where 0.5 was allowed and predicting no change gives 1.03", "least_change_taken_as_resolved": "0.65 eV"}}, "failed": {"barrier for electrons": "an error in a change of 1.63 eV, against a bar of 0.50 and 1.60 for predicting no change"}}, "known_limit": "Against 12 measured cases on GaN and SiC, ten of this method's conduction edges were within about 0.8 eV, as often high as low. MgO's was about 3 eV too low, and that of an oxide of Al and Ti 1.5 eV too high. So a change in the barrier for electrons between insulators was no better than predicting none.", "caveats": ["By our own rule, a cell is partly crystallised if its cations' strongest Bragg peak is over half a perfect crystal's. Glassy ones have 0.15 to 0.4 of it, and some lie between.", "The hybrid's gaps of these glasses can miss those of real films by about 2 eV either way. Silica's is 9.9 eV against a measured 8.9 (Afanas'ev and Stesmans, 2000), and MgO's barriers on GaN are 2.3 eV for holes and 0.1 for electrons, against a measured 1.2 and 2.8 (Supardan and colleagues, 2019)."], "against_photoemission": "This very pair wasn't compared. In the check's Al₂Hf₂O₇ on 4H-SiC, the insulator's conduction edge over the channel's valence edge is 0.24 eV below one group's measured value, and the barrier for holes is 1.01 eV above one group's measured value. In the check's HfO₂ on 4H-SiC, the insulator's conduction edge over the channel's valence edge is 0.23 eV above one group's measured value, and the barrier for holes is 0.57 eV above one group's measured value. Nitrogen moves the valence edge, and this design may miss by another amount.", "quench_ps": 13.8, "partly_crystallised": false, "strongest_bragg_peak_of_the_cations": 0.293, "barriers_ev": {"electrons": -0.029, "holes": 1.769}, "r2scan_gap_at_one_k_point_ev": 2.342, "largest_force_left_ev_angstrom": 0.287, "structure_from_learned_potential": {"lattice_angstrom": [[9.228, 5.328, 0.0], [-9.228, 5.328, 0.0], [0.0, 0.0, 43.497]], "sites_fractional": [["Si", 0.9969, 0.498, 0.6292], ["Si", 0.1685, 0.832, 0.6303], ["Si", 0.9983, 0.9995, 0.6301], ["Si", 0.1642, 0.3331, 0.6304], ["Si", 0.3328, 0.6625, 0.6337], ["Si", 0.3269, 0.1644, 0.6283], ["Si", 0.5012, 0.5022, 0.6298], ["Si", 0.6684, 0.8355, 0.6301], ["Si", 0.4987, 0.0031, 0.6296], ["Si", 0.6667, 0.3345, 0.6292], ["Si", 0.8329, 0.6672, 0.6289], ["Si", 0.8313, 0.1664, 0.6311], ["C", 0.1674, 0.665, 0.617], ["C", 0.3311, 0.9991, 0.6149], ["C", 0.1627, 0.1662, 0.6152], ["C", 0.3327, 0.4999, 0.6159], ["C", 0.4985, 0.8328, 0.6175], ["C", 0.4977, 0.3323, 0.6157], ["C", 0.6678, 0.6693, 0.6153], ["C", 0.8328, 0.0007, 0.6159], ["C", 0.666, 0.1672, 0.6155], ["C", 0.8325, 0.501, 0.6151], ["C", 0.0015, 0.8333, 0.6161], ["C", 0.9975, 0.3326, 0.6155], ["Si", 0.1673, 0.6662, 0.5728], ["Si", 0.3328, 0.9996, 0.5718], ["Si", 0.1658, 0.1668, 0.572], ["Si", 0.333, 0.5004, 0.5726], ["Si", 0.4994, 0.8327, 0.573], ["Si", 0.4993, 0.333, 0.5722], ["Si", 0.6668, 0.6674, 0.572], ["Si", 0.8332, 0.0003, 0.5723], ["Si", 0.6667, 0.1666, 0.5722], ["Si", 0.8332, 0.5001, 0.5718], ["Si", 0.0005, 0.8334, 0.5723], ["Si", 0.9996, 0.3331, 0.5723], ["C", 0.1667, 0.5, 0.5578], ["C", 0.3333, 0.8333, 0.5578], ["C", 0.1667, 1.0, 0.5578], ["C", 0.3333, 0.3333, 0.5578], ["C", 0.5, 0.6667, 0.5578], ["C", 0.5, 0.1667, 0.5578], ["C", 0.6667, 0.5, 0.5578], ["C", 0.8333, 0.8333, 0.5578], ["C", 0.6667, 1.0, 0.5578], ["C", 0.8333, 0.3333, 0.5578], ["C", 0.0, 0.6667, 0.5578], ["C", 0.0, 0.1667, 0.5578], ["Si", 0.1667, 0.5, 0.5143], ["Si", 0.3333, 0.8333, 0.5143], ["Si", 0.1667, 1.0, 0.5143], ["Si", 0.3333, 0.3333, 0.5143], ["Si", 0.5, 0.6667, 0.5143], ["Si", 0.5, 0.1667, 0.5143], ["Si", 0.6667, 0.5, 0.5143], ["Si", 0.8333, 0.8333, 0.5143], ["Si", 0.6667, 1.0, 0.5143], ["Si", 0.8333, 0.3333, 0.5143], ["Si", 0.0, 0.6667, 0.5143], ["Si", 0.0, 0.1667, 0.5143], ["C", 0.1667, 0.6667, 0.4998], ["C", 0.3333, 0.0, 0.4998], ["C", 0.1667, 0.1667, 0.4998], ["C", 0.3333, 0.5, 0.4998], ["C", 0.5, 0.8333, 0.4998], ["C", 0.5, 0.3333, 0.4998], ["C", 0.6667, 0.6667, 0.4998], ["C", 0.8333, 0.0, 0.4998], ["C", 0.6667, 0.1667, 0.4998], ["C", 0.8333, 0.5, 0.4998], ["C", 0.0, 0.8333, 0.4998], ["C", 0.0, 0.3333, 0.4998], ["Si", 0.1667, 0.6667, 0.4564], ["Si", 0.3333, 0.0, 0.4564], ["Si", 0.1667, 0.1667, 0.4564], ["Si", 0.3333, 0.5, 0.4564], ["Si", 0.5, 0.8333, 0.4564], ["Si", 0.5, 0.3333, 0.4564], ["Si", 0.6667, 0.6667, 0.4564], ["Si", 0.8333, 0.0, 0.4564], ["Si", 0.6667, 0.1667, 0.4564], ["Si", 0.8333, 0.5, 0.4564], ["Si", 0.0, 0.8333, 0.4564], ["Si", 0.0, 0.3333, 0.4564], ["C", 1.0, 0.5, 0.442], ["C", 0.1667, 0.8333, 0.442], ["C", 0.0, 0.0, 0.442], ["C", 0.1667, 0.3333, 0.442], ["C", 0.3333, 0.6667, 0.442], ["C", 0.3333, 0.1667, 0.442], ["C", 0.5, 0.5, 0.442], ["C", 0.6667, 0.8333, 0.442], ["C", 0.5, 1.0, 0.442], ["C", 0.6667, 0.3333, 0.442], ["C", 0.8333, 0.6667, 0.442], ["C", 0.8333, 0.1667, 0.442], ["Si", 1.0, 0.5, 0.3985], ["Si", 0.1667, 0.8333, 0.3985], ["Si", 0.0, 0.0, 0.3985], ["Si", 0.1667, 0.3333, 0.3985], ["Si", 0.3333, 0.6667, 0.3985], ["Si", 0.3333, 0.1667, 0.3985], ["Si", 0.5, 0.5, 0.3985], ["Si", 0.6667, 0.8333, 0.3985], ["Si", 0.5, 1.0, 0.3985], ["Si", 0.6667, 0.3333, 0.3985], ["Si", 0.8333, 0.6667, 0.3985], ["Si", 0.8333, 0.1667, 0.3985], ["C", 0.1667, 0.6667, 0.384], ["C", 0.3333, 0.0, 0.384], ["C", 0.1667, 0.1667, 0.384], ["C", 0.3333, 0.5, 0.384], ["C", 0.5, 0.8333, 0.384], ["C", 0.5, 0.3333, 0.384], ["C", 0.6667, 0.6667, 0.384], ["C", 0.8333, 0.0, 0.384], ["C", 0.6667, 0.1667, 0.384], ["C", 0.8333, 0.5, 0.384], ["C", 0.0, 0.8333, 0.384], ["C", 0.0, 0.3333, 0.384], ["H", 0.1667, 0.6667, 0.3594], ["H", 0.3333, 0.0, 0.3594], ["H", 0.1667, 0.1667, 0.3594], ["H", 0.3333, 0.5, 0.3594], ["H", 0.5, 0.8333, 0.3594], ["H", 0.5, 0.3333, 0.3594], ["H", 0.6667, 0.6667, 0.3594], ["H", 0.8333, 0.0, 0.3594], ["H", 0.6667, 0.1667, 0.3594], ["H", 0.8333, 0.5, 0.3594], ["H", 0.0, 0.8333, 0.3594], ["H", 0.0, 0.3333, 0.3594], ["Si", 0.004, 0.5014, 0.9975], ["Si", 0.1668, 0.837, 0.9997], ["Si", 0.0008, 0.0048, 0.9993], ["Si", 0.1682, 0.3359, 0.0], ["Si", 0.332, 0.6717, 0.0005], ["Si", 0.3325, 0.1689, 0.9999], ["Si", 0.5014, 0.5087, 0.9997], ["Si", 0.6686, 0.8422, 0.9989], ["Si", 0.5057, 0.008, 0.9989], ["Si", 0.6673, 0.3412, 0.9989], ["Si", 0.8348, 0.6722, 0.9987], ["Si", 0.8374, 0.1746, 0.0008], ["C", 0.1649, 0.6694, 0.0138], ["C", 0.3367, 0.0036, 0.0137], ["C", 0.1677, 0.1693, 0.0144], ["C", 0.3342, 0.5046, 0.0143], ["C", 0.5017, 0.8397, 0.0138], ["C", 0.4997, 0.3387, 0.0134], ["C", 0.6687, 0.6741, 0.0137], ["C", 0.8344, 0.0049, 0.014], ["C", 0.6687, 0.1743, 0.0139], ["C", 0.8365, 0.5042, 0.0126], ["C", 0.0003, 0.8373, 0.014], ["C", 0.0031, 0.3381, 0.0147], ["Si", 0.1657, 0.6667, 0.0575], ["Si", 0.3341, 0.0004, 0.0575], ["Si", 0.1668, 0.1669, 0.0578], ["Si", 0.3335, 0.5006, 0.0578], ["Si", 0.5004, 0.8347, 0.0576], ["Si", 0.4999, 0.3343, 0.0575], ["Si", 0.6671, 0.6683, 0.0575], ["Si", 0.8335, 0.0004, 0.0577], ["Si", 0.6668, 0.1682, 0.0577], ["Si", 0.8342, 0.5006, 0.057], ["Si", 0.9998, 0.8338, 0.0575], ["Si", 0.0006, 0.3345, 0.0578], ["C", 0.1667, 0.5, 0.0722], ["C", 0.3333, 0.8333, 0.0722], ["C", 0.1667, 1.0, 0.0722], ["C", 0.3333, 0.3333, 0.0722], ["C", 0.5, 0.6667, 0.0722], ["C", 0.5, 0.1667, 0.0722], ["C", 0.6667, 0.5, 0.0722], ["C", 0.8333, 0.8333, 0.0722], ["C", 0.6667, 1.0, 0.0722], ["C", 0.8333, 0.3333, 0.0722], ["C", 0.0, 0.6667, 0.0722], ["C", 0.0, 0.1667, 0.0722], ["Si", 0.1667, 0.5, 0.1158], ["Si", 0.3333, 0.8333, 0.1158], ["Si", 0.1667, 1.0, 0.1158], ["Si", 0.3333, 0.3333, 0.1158], ["Si", 0.5, 0.6667, 0.1158], ["Si", 0.5, 0.1667, 0.1158], ["Si", 0.6667, 0.5, 0.1158], ["Si", 0.8333, 0.8333, 0.1158], ["Si", 0.6667, 1.0, 0.1158], ["Si", 0.8333, 0.3333, 0.1158], ["Si", 0.0, 0.6667, 0.1158], ["Si", 0.0, 0.1667, 0.1158], ["C", 0.1667, 0.6667, 0.1303], ["C", 0.3333, 0.0, 0.1303], ["C", 0.1667, 0.1667, 0.1303], ["C", 0.3333, 0.5, 0.1303], ["C", 0.5, 0.8333, 0.1303], ["C", 0.5, 0.3333, 0.1303], ["C", 0.6667, 0.6667, 0.1303], ["C", 0.8333, 0.0, 0.1303], ["C", 0.6667, 0.1667, 0.1303], ["C", 0.8333, 0.5, 0.1303], ["C", 0.0, 0.8333, 0.1303], ["C", 0.0, 0.3333, 0.1303], ["Si", 0.1667, 0.6667, 0.1737], ["Si", 0.3333, 0.0, 0.1737], ["Si", 0.1667, 0.1667, 0.1737], ["Si", 0.3333, 0.5, 0.1737], ["Si", 0.5, 0.8333, 0.1737], ["Si", 0.5, 0.3333, 0.1737], ["Si", 0.6667, 0.6667, 0.1737], ["Si", 0.8333, 0.0, 0.1737], ["Si", 0.6667, 0.1667, 0.1737], ["Si", 0.8333, 0.5, 0.1737], ["Si", 0.0, 0.8333, 0.1737], ["Si", 0.0, 0.3333, 0.1737], ["C", 1.0, 0.5, 0.188], ["C", 0.1667, 0.8333, 0.188], ["C", 0.0, 0.0, 0.188], ["C", 0.1667, 0.3333, 0.188], ["C", 0.3333, 0.6667, 0.188], ["C", 0.3333, 0.1667, 0.188], ["C", 0.5, 0.5, 0.188], ["C", 0.6667, 0.8333, 0.188], ["C", 0.5, 1.0, 0.188], ["C", 0.6667, 0.3333, 0.188], ["C", 0.8333, 0.6667, 0.188], ["C", 0.8333, 0.1667, 0.188], ["Si", 1.0, 0.5, 0.2315], ["Si", 0.1667, 0.8333, 0.2315], ["Si", 0.0, 0.0, 0.2315], ["Si", 0.1667, 0.3333, 0.2315], ["Si", 0.3333, 0.6667, 0.2315], ["Si", 0.3333, 0.1667, 0.2315], ["Si", 0.5, 0.5, 0.2315], ["Si", 0.6667, 0.8333, 0.2315], ["Si", 0.5, 1.0, 0.2315], ["Si", 0.6667, 0.3333, 0.2315], ["Si", 0.8333, 0.6667, 0.2315], ["Si", 0.8333, 0.1667, 0.2315], ["C", 0.1667, 0.6667, 0.246], ["C", 0.3333, 0.0, 0.246], ["C", 0.1667, 0.1667, 0.246], ["C", 0.3333, 0.5, 0.246], ["C", 0.5, 0.8333, 0.246], ["C", 0.5, 0.3333, 0.246], ["C", 0.6667, 0.6667, 0.246], ["C", 0.8333, 0.0, 0.246], ["C", 0.6667, 0.1667, 0.246], ["C", 0.8333, 0.5, 0.246], ["C", 0.0, 0.8333, 0.246], ["C", 0.0, 0.3333, 0.246], ["H", 0.1667, 0.6667, 0.2706], ["H", 0.3333, 0.0, 0.2706], ["H", 0.1667, 0.1667, 0.2706], ["H", 0.3333, 0.5, 0.2706], ["H", 0.5, 0.8333, 0.2706], ["H", 0.5, 0.3333, 0.2706], ["H", 0.6667, 0.6667, 0.2706], ["H", 0.8333, 0.0, 0.2706], ["H", 0.6667, 0.1667, 0.2706], ["H", 0.8333, 0.5, 0.2706], ["H", 0.0, 0.8333, 0.2706], ["H", 0.0, 0.3333, 0.2706], ["O", 0.9807, 0.4898, 0.6676], ["O", 0.6843, 0.8414, 0.669], ["N", 0.5976, 0.6283, 0.9017], ["Zr", 0.1412, 0.9779, 0.9345], ["Zr", 0.3524, 0.8362, 0.6984], ["Hf", 0.9047, 0.5778, 0.7015], ["O", 0.4949, 0.3459, 0.9094], ["O", 0.0161, 0.7762, 0.7202], ["O", 0.5309, 0.0315, 0.9601], ["O", 0.177, 0.3903, 0.7309], ["O", 0.3607, 0.613, 0.7823], ["O", 0.5569, 0.9589, 0.7216], ["O", 0.0223, 0.4821, 0.8909], ["O", 0.8189, 0.4497, 0.8399], ["O", 0.9062, 0.1629, 0.7287], ["O", 0.1836, 0.3754, 0.847], ["Zr", 0.6653, 0.6682, 0.6979], ["Hf", 0.707, 0.0509, 0.931], ["O", 0.0163, 0.4891, 0.9598], ["O", 0.333, 0.6743, 0.9633], ["O", 0.2989, 0.5234, 0.9103], ["Hf", 0.9971, 0.3265, 0.6956], ["O", 0.8228, 0.6654, 0.9613], ["Hf", 0.3182, 0.1401, 0.8184], ["O", 0.911, 0.2105, 0.905], ["Hf", 0.564, 0.3817, 0.7559], ["Zr", 0.1413, 0.9877, 0.6983], ["O", 0.5755, 0.9127, 0.7816], ["Hf", 0.3404, 0.4666, 0.6961], ["O", 0.0614, 0.3681, 0.7863], ["Zr", 0.5866, 0.7366, 0.7691], ["O", 0.3122, 0.1501, 0.6665], ["O", 0.1856, 0.2385, 0.8988], ["O", 0.9186, 0.0513, 0.7922], ["Zr", 0.8846, 0.3798, 0.8034], ["O", 0.3391, 0.0203, 0.7168], ["Zr", 0.0081, 0.6788, 0.8794], ["O", 0.7378, 0.8381, 0.7313], ["O", 0.2227, 0.7789, 0.8698], ["Zr", 0.6422, 0.7821, 0.8665], ["O", 0.0483, 0.6043, 0.7862], ["O", 0.329, 0.0243, 0.9076], ["Hf", 0.3846, 0.4208, 0.8843], ["O", 0.8002, 0.5022, 0.8993], ["Zr", 0.3339, 0.4543, 0.8151], ["Hf", 0.4194, 0.9449, 0.8753], ["Hf", 0.7483, 0.0041, 0.7036], ["O", 0.0015, 0.9914, 0.6678], ["O", 0.1553, 0.9492, 0.7955], ["Hf", 0.4941, 0.1807, 0.9318], ["O", 0.426, 0.3273, 0.719], ["O", 0.3279, 0.1548, 0.9618], ["O", 0.4902, 0.6138, 0.7276], ["O", 0.5575, 0.5301, 0.7854], ["Zr", 0.0314, 0.1835, 0.867], ["O", 0.6662, 0.3368, 0.6669], ["O", 0.0068, 0.0078, 0.9618], ["O", 0.245, 0.754, 0.7407], ["O", 0.4714, 0.595, 0.8479], ["Zr", 0.8144, 0.3295, 0.8809], ["O", 0.513, 0.5303, 0.9616], ["O", 0.8367, 0.1776, 0.9633], ["N", 0.3352, 0.6622, 0.6742], ["Zr", 0.1738, 0.5501, 0.7582], ["Hf", 0.9531, 0.9098, 0.8225], ["O", 0.1653, 0.8468, 0.9622], ["O", 0.722, 0.5359, 0.7231], ["O", 0.4216, 0.0624, 0.8407], ["O", 0.7482, 0.4413, 0.7827], ["Hf", 0.0731, 0.7867, 0.7667], ["O", 0.7004, 0.7888, 0.8122], ["O", 0.1795, 0.8351, 0.6689], ["O", 0.1018, 0.059, 0.7359], ["Hf", 0.7348, 0.0221, 0.8187], ["Hf", 0.0907, 0.4014, 0.9291], ["O", 0.1665, 0.3341, 0.9627], ["O", 0.8822, 0.7401, 0.7837], ["O", 0.1289, 0.0832, 0.8421], ["O", 0.5622, 0.9105, 0.8465], ["O", 0.5545, 0.8604, 0.9038], ["Zr", 0.7464, 0.5841, 0.8158], ["O", 0.4885, 0.0134, 0.6674], ["O", 0.8629, 0.2324, 0.8407], ["O", 0.6594, 0.8561, 0.9603], ["Zr", 0.4815, 0.6819, 0.9343], ["O", 0.8319, 0.6648, 0.6673], ["N", 0.829, 0.1633, 0.6703], ["Zr", 0.0692, 0.1912, 0.7628], ["O", 0.9862, 0.4782, 0.7263], ["O", 0.7335, 0.1806, 0.787], ["Hf", 0.6802, 0.5318, 0.9306], ["O", 0.4589, 0.1825, 0.7792], ["O", 0.6282, 0.2452, 0.7315], ["Hf", 0.5556, 0.0763, 0.7613], ["O", 0.0134, 0.83, 0.9051], ["N", 0.8448, 0.9753, 0.855], ["O", 0.4173, 0.3373, 0.8401], ["N", 0.6314, 0.1525, 0.9016], ["O", 0.261, 0.2715, 0.7871], ["N", 0.1611, 0.3351, 0.6696], ["Zr", 0.4955, 0.2078, 0.6941], ["N", 0.8905, 0.7243, 0.8464], ["O", 0.6517, 0.3476, 0.9605], ["N", 0.5141, 0.5167, 0.6687]]}, "structure_after_r2scan": {"lattice_angstrom": [[9.228, 5.328, 0.0], [-9.228, 5.328, 0.0], [0.0, 0.0, 43.497]], "sites_fractional": [["Si", 0.9969, 0.4963, 0.6293], ["Si", 0.1673, 0.8299, 0.6304], ["Si", 0.9988, 0.9983, 0.6306], ["Si", 0.1658, 0.3326, 0.6311], ["Si", 0.3325, 0.6629, 0.6331], ["Si", 0.3284, 0.1637, 0.6292], ["Si", 0.4992, 0.5001, 0.6301], ["Si", 0.6684, 0.8336, 0.63], ["Si", 0.4982, 0.9999, 0.6292], ["Si", 0.6658, 0.3331, 0.6295], ["Si", 0.8324, 0.6653, 0.6294], ["Si", 0.8312, 0.1649, 0.6314], ["C", 0.1658, 0.6636, 0.6166], ["C", 0.3308, 0.9978, 0.6153], ["C", 0.1638, 0.165, 0.6158], ["C", 0.3324, 0.499, 0.616], ["C", 0.4999, 0.8322, 0.617], ["C", 0.4976, 0.3313, 0.6159], ["C", 0.6672, 0.667, 0.6156], ["C", 0.8334, 0.9994, 0.6161], ["C", 0.6658, 0.1661, 0.6158], ["C", 0.8321, 0.4994, 0.6154], ["C", 0.0004, 0.8318, 0.6164], ["C", 0.9981, 0.3312, 0.6159], ["Si", 0.1668, 0.6659, 0.5727], ["Si", 0.3326, 0.9995, 0.572], ["Si", 0.166, 0.1666, 0.5723], ["Si", 0.3328, 0.5, 0.5727], ["Si", 0.4998, 0.8327, 0.5728], ["Si", 0.4991, 0.3328, 0.5723], ["Si", 0.6667, 0.6669, 0.5721], ["Si", 0.8334, 0.0001, 0.5724], ["Si", 0.6668, 0.1665, 0.5723], ["Si", 0.8331, 0.4999, 0.572], ["Si", 0.0002, 0.833, 0.5724], ["Si", 0.9997, 0.3328, 0.5725], ["C", 0.1667, 0.5, 0.5578], ["C", 0.3333, 0.8333, 0.5578], ["C", 0.1667, 1.0, 0.5578], ["C", 0.3333, 0.3333, 0.5578], ["C", 0.5, 0.6667, 0.5578], ["C", 0.5, 0.1667, 0.5578], ["C", 0.6667, 0.5, 0.5578], ["C", 0.8333, 0.8333, 0.5578], ["C", 0.6667, 1.0, 0.5578], ["C", 0.8333, 0.3333, 0.5578], ["C", 0.0, 0.6667, 0.5578], ["C", 0.0, 0.1667, 0.5578], ["Si", 0.1667, 0.5, 0.5143], ["Si", 0.3333, 0.8333, 0.5143], ["Si", 0.1667, 1.0, 0.5143], ["Si", 0.3333, 0.3333, 0.5143], ["Si", 0.5, 0.6667, 0.5143], ["Si", 0.5, 0.1667, 0.5143], ["Si", 0.6667, 0.5, 0.5143], ["Si", 0.8333, 0.8333, 0.5143], ["Si", 0.6667, 1.0, 0.5143], ["Si", 0.8333, 0.3333, 0.5143], ["Si", 0.0, 0.6667, 0.5143], ["Si", 0.0, 0.1667, 0.5143], ["C", 0.1667, 0.6667, 0.4998], ["C", 0.3333, 0.0, 0.4998], ["C", 0.1667, 0.1667, 0.4998], ["C", 0.3333, 0.5, 0.4998], ["C", 0.5, 0.8333, 0.4998], ["C", 0.5, 0.3333, 0.4998], ["C", 0.6667, 0.6667, 0.4998], ["C", 0.8333, 0.0, 0.4998], ["C", 0.6667, 0.1667, 0.4998], ["C", 0.8333, 0.5, 0.4998], ["C", 0.0, 0.8333, 0.4998], ["C", 0.0, 0.3333, 0.4998], ["Si", 0.1667, 0.6667, 0.4564], ["Si", 0.3333, 0.0, 0.4564], ["Si", 0.1667, 0.1667, 0.4564], ["Si", 0.3333, 0.5, 0.4564], ["Si", 0.5, 0.8333, 0.4564], ["Si", 0.5, 0.3333, 0.4564], ["Si", 0.6667, 0.6667, 0.4564], ["Si", 0.8333, 0.0, 0.4564], ["Si", 0.6667, 0.1667, 0.4564], ["Si", 0.8333, 0.5, 0.4564], ["Si", 0.0, 0.8333, 0.4564], ["Si", 0.0, 0.3333, 0.4564], ["C", 1.0, 0.5, 0.442], ["C", 0.1667, 0.8333, 0.442], ["C", 0.0, 0.0, 0.442], ["C", 0.1667, 0.3333, 0.442], ["C", 0.3333, 0.6667, 0.442], ["C", 0.3333, 0.1667, 0.442], ["C", 0.5, 0.5, 0.442], ["C", 0.6667, 0.8333, 0.442], ["C", 0.5, 1.0, 0.442], ["C", 0.6667, 0.3333, 0.442], ["C", 0.8333, 0.6667, 0.442], ["C", 0.8333, 0.1667, 0.442], ["Si", 1.0, 0.5, 0.3985], ["Si", 0.1667, 0.8333, 0.3985], ["Si", 0.0, 0.0, 0.3985], ["Si", 0.1667, 0.3333, 0.3985], ["Si", 0.3333, 0.6667, 0.3985], ["Si", 0.3333, 0.1667, 0.3985], ["Si", 0.5, 0.5, 0.3985], ["Si", 0.6667, 0.8333, 0.3985], ["Si", 0.5, 1.0, 0.3985], ["Si", 0.6667, 0.3333, 0.3985], ["Si", 0.8333, 0.6667, 0.3985], ["Si", 0.8333, 0.1667, 0.3985], ["C", 0.1667, 0.6667, 0.384], ["C", 0.3333, 0.0, 0.384], ["C", 0.1667, 0.1667, 0.384], ["C", 0.3333, 0.5, 0.384], ["C", 0.5, 0.8333, 0.384], ["C", 0.5, 0.3333, 0.384], ["C", 0.6667, 0.6667, 0.384], ["C", 0.8333, 0.0, 0.384], ["C", 0.6667, 0.1667, 0.384], ["C", 0.8333, 0.5, 0.384], ["C", 0.0, 0.8333, 0.384], ["C", 0.0, 0.3333, 0.384], ["H", 0.1667, 0.6667, 0.3594], ["H", 0.3333, 0.0, 0.3594], ["H", 0.1667, 0.1667, 0.3594], ["H", 0.3333, 0.5, 0.3594], ["H", 0.5, 0.8333, 0.3594], ["H", 0.5, 0.3333, 0.3594], ["H", 0.6667, 0.6667, 0.3594], ["H", 0.8333, 0.0, 0.3594], ["H", 0.6667, 0.1667, 0.3594], ["H", 0.8333, 0.5, 0.3594], ["H", 0.0, 0.8333, 0.3594], ["H", 0.0, 0.3333, 0.3594], ["Si", 0.0018, 0.4985, 0.9988], ["Si", 0.1668, 0.8348, 0.9994], ["Si", 0.0004, 0.9996, 0.9994], ["Si", 0.1669, 0.3316, 0.0003], ["Si", 0.3291, 0.6649, 0.0], ["Si", 0.3326, 0.165, 0.9995], ["Si", 0.5013, 0.5041, 0.0002], ["Si", 0.6675, 0.8362, 0.9997], ["Si", 0.5052, 0.0033, 0.9996], ["Si", 0.6662, 0.3361, 0.9996], ["Si", 0.8345, 0.668, 0.9996], ["Si", 0.8371, 0.1702, 0.0012], ["C", 0.1651, 0.6673, 0.0138], ["C", 0.3367, 0.0006, 0.0138], ["C", 0.1674, 0.1655, 0.0142], ["C", 0.3336, 0.5005, 0.0144], ["C", 0.4993, 0.8338, 0.0136], ["C", 0.4989, 0.3347, 0.0136], ["C", 0.6684, 0.67, 0.0142], ["C", 0.8342, 0.0008, 0.0141], ["C", 0.6686, 0.1703, 0.0142], ["C", 0.8347, 0.5002, 0.0133], ["C", 0.0001, 0.8337, 0.0143], ["C", 0.0022, 0.3346, 0.015], ["Si", 0.166, 0.6666, 0.0575], ["Si", 0.334, 0.9999, 0.0575], ["Si", 0.1668, 0.1663, 0.0576], ["Si", 0.3333, 0.4999, 0.0577], ["Si", 0.4996, 0.8334, 0.0575], ["Si", 0.4994, 0.3334, 0.0575], ["Si", 0.6671, 0.6676, 0.0577], ["Si", 0.8336, 0.9996, 0.0577], ["Si", 0.6668, 0.1676, 0.0578], ["Si", 0.8338, 0.4998, 0.0573], ["Si", 0.9998, 0.8332, 0.0575], ["Si", 0.0004, 0.3337, 0.058], ["C", 0.1667, 0.5, 0.0722], ["C", 0.3333, 0.8333, 0.0722], ["C", 0.1667, 1.0, 0.0722], ["C", 0.3333, 0.3333, 0.0722], ["C", 0.5, 0.6667, 0.0722], ["C", 0.5, 0.1667, 0.0722], ["C", 0.6667, 0.5, 0.0722], ["C", 0.8333, 0.8333, 0.0722], ["C", 0.6667, 1.0, 0.0722], ["C", 0.8333, 0.3333, 0.0722], ["C", 0.0, 0.6667, 0.0722], ["C", 0.0, 0.1667, 0.0722], ["Si", 0.1667, 0.5, 0.1158], ["Si", 0.3333, 0.8333, 0.1158], ["Si", 0.1667, 1.0, 0.1158], ["Si", 0.3333, 0.3333, 0.1158], ["Si", 0.5, 0.6667, 0.1158], ["Si", 0.5, 0.1667, 0.1158], ["Si", 0.6667, 0.5, 0.1158], ["Si", 0.8333, 0.8333, 0.1158], ["Si", 0.6667, 1.0, 0.1158], ["Si", 0.8333, 0.3333, 0.1158], ["Si", 0.0, 0.6667, 0.1158], ["Si", 0.0, 0.1667, 0.1158], ["C", 0.1667, 0.6667, 0.1303], ["C", 0.3333, 0.0, 0.1303], ["C", 0.1667, 0.1667, 0.1303], ["C", 0.3333, 0.5, 0.1303], ["C", 0.5, 0.8333, 0.1303], ["C", 0.5, 0.3333, 0.1303], ["C", 0.6667, 0.6667, 0.1303], ["C", 0.8333, 0.0, 0.1303], ["C", 0.6667, 0.1667, 0.1303], ["C", 0.8333, 0.5, 0.1303], ["C", 0.0, 0.8333, 0.1303], ["C", 0.0, 0.3333, 0.1303], ["Si", 0.1667, 0.6667, 0.1737], ["Si", 0.3333, 0.0, 0.1737], ["Si", 0.1667, 0.1667, 0.1737], ["Si", 0.3333, 0.5, 0.1737], ["Si", 0.5, 0.8333, 0.1737], ["Si", 0.5, 0.3333, 0.1737], ["Si", 0.6667, 0.6667, 0.1737], ["Si", 0.8333, 0.0, 0.1737], ["Si", 0.6667, 0.1667, 0.1737], ["Si", 0.8333, 0.5, 0.1737], ["Si", 0.0, 0.8333, 0.1737], ["Si", 0.0, 0.3333, 0.1737], ["C", 1.0, 0.5, 0.188], ["C", 0.1667, 0.8333, 0.188], ["C", 0.0, 0.0, 0.188], ["C", 0.1667, 0.3333, 0.188], ["C", 0.3333, 0.6667, 0.188], ["C", 0.3333, 0.1667, 0.188], ["C", 0.5, 0.5, 0.188], ["C", 0.6667, 0.8333, 0.188], ["C", 0.5, 1.0, 0.188], ["C", 0.6667, 0.3333, 0.188], ["C", 0.8333, 0.6667, 0.188], ["C", 0.8333, 0.1667, 0.188], ["Si", 1.0, 0.5, 0.2315], ["Si", 0.1667, 0.8333, 0.2315], ["Si", 0.0, 0.0, 0.2315], ["Si", 0.1667, 0.3333, 0.2315], ["Si", 0.3333, 0.6667, 0.2315], ["Si", 0.3333, 0.1667, 0.2315], ["Si", 0.5, 0.5, 0.2315], ["Si", 0.6667, 0.8333, 0.2315], ["Si", 0.5, 1.0, 0.2315], ["Si", 0.6667, 0.3333, 0.2315], ["Si", 0.8333, 0.6667, 0.2315], ["Si", 0.8333, 0.1667, 0.2315], ["C", 0.1667, 0.6667, 0.246], ["C", 0.3333, 0.0, 0.246], ["C", 0.1667, 0.1667, 0.246], ["C", 0.3333, 0.5, 0.246], ["C", 0.5, 0.8333, 0.246], ["C", 0.5, 0.3333, 0.246], ["C", 0.6667, 0.6667, 0.246], ["C", 0.8333, 0.0, 0.246], ["C", 0.6667, 0.1667, 0.246], ["C", 0.8333, 0.5, 0.246], ["C", 0.0, 0.8333, 0.246], ["C", 0.0, 0.3333, 0.246], ["H", 0.1667, 0.6667, 0.2706], ["H", 0.3333, 0.0, 0.2706], ["H", 0.1667, 0.1667, 0.2706], ["H", 0.3333, 0.5, 0.2706], ["H", 0.5, 0.8333, 0.2706], ["H", 0.5, 0.3333, 0.2706], ["H", 0.6667, 0.6667, 0.2706], ["H", 0.8333, 0.0, 0.2706], ["H", 0.6667, 0.1667, 0.2706], ["H", 0.8333, 0.5, 0.2706], ["H", 0.0, 0.8333, 0.2706], ["H", 0.0, 0.3333, 0.2706], ["O", 0.9809, 0.4846, 0.6678], ["O", 0.684, 0.8354, 0.669], ["N", 0.5999, 0.6174, 0.9028], ["Zr", 0.141, 0.9787, 0.9327], ["Zr", 0.3466, 0.8242, 0.6989], ["Hf", 0.9036, 0.5706, 0.7014], ["O", 0.4995, 0.334, 0.9093], ["O", 0.0169, 0.7668, 0.721], ["O", 0.533, 0.0232, 0.9608], ["O", 0.1743, 0.3761, 0.7318], ["O", 0.3596, 0.596, 0.7846], ["O", 0.5603, 0.9582, 0.721], ["O", 0.0328, 0.493, 0.8934], ["O", 0.8524, 0.4714, 0.8414], ["O", 0.9052, 0.1547, 0.729], ["O", 0.2133, 0.3625, 0.8531], ["Zr", 0.6598, 0.6609, 0.6975], ["Hf", 0.7039, 0.0373, 0.9328], ["O", 0.0097, 0.4872, 0.9612], ["O", 0.3224, 0.6538, 0.9623], ["O", 0.3057, 0.4994, 0.9103], ["Hf", 0.9999, 0.3232, 0.6957], ["O", 0.8227, 0.6576, 0.9622], ["Hf", 0.3229, 0.1189, 0.8178], ["O", 0.9407, 0.2258, 0.9054], ["Hf", 0.5737, 0.3725, 0.7561], ["Zr", 0.1422, 0.9815, 0.6983], ["O", 0.5664, 0.8989, 0.7824], ["Hf", 0.3425, 0.4185, 0.6996], ["O", 0.0667, 0.3581, 0.7887], ["Zr", 0.5805, 0.724, 0.7697], ["O", 0.3192, 0.1541, 0.6678], ["O", 0.1726, 0.1578, 0.9023], ["O", 0.9181, 0.0379, 0.7933], ["Zr", 0.888, 0.3727, 0.8049], ["O", 0.3348, 0.0097, 0.7169], ["Zr", 0.9966, 0.6657, 0.8785], ["O", 0.7275, 0.8259, 0.7316], ["O", 0.2127, 0.7667, 0.8669], ["Zr", 0.667, 0.7684, 0.8663], ["O", 0.0509, 0.5894, 0.7868], ["O", 0.3382, 0.0011, 0.9083], ["Hf", 0.4091, 0.4214, 0.8832], ["O", 0.8017, 0.4917, 0.9004], ["Zr", 0.3378, 0.4311, 0.8148], ["Hf", 0.4132, 0.9176, 0.8747], ["Hf", 0.7503, 0.9981, 0.7032], ["O", 0.0015, 0.9901, 0.6686], ["O", 0.158, 0.9283, 0.796], ["Hf", 0.4953, 0.1672, 0.9314], ["O", 0.4267, 0.3035, 0.7202], ["O", 0.3325, 0.1506, 0.9615], ["O", 0.4831, 0.5903, 0.7279], ["O", 0.5534, 0.5141, 0.7852], ["Zr", 0.0485, 0.1637, 0.8707], ["O", 0.664, 0.3341, 0.6673], ["O", 0.0058, 0.997, 0.9619], ["O", 0.2486, 0.744, 0.7431], ["O", 0.5092, 0.5726, 0.8457], ["Zr", 0.8294, 0.3236, 0.8822], ["O", 0.5149, 0.5233, 0.9621], ["O", 0.8363, 0.1688, 0.9637], ["N", 0.3364, 0.6719, 0.6726], ["Zr", 0.1767, 0.5382, 0.7591], ["Hf", 0.9523, 0.8975, 0.8221], ["O", 0.1673, 0.8467, 0.9623], ["O", 0.7222, 0.53, 0.7238], ["O", 0.429, 0.0448, 0.8407], ["O", 0.7408, 0.4228, 0.7861], ["Hf", 0.0728, 0.7688, 0.7671], ["O", 0.7026, 0.7836, 0.81], ["O", 0.175, 0.831, 0.669], ["O", 0.1004, 0.0496, 0.7365], ["Hf", 0.733, 0.0123, 0.8199], ["Hf", 0.0997, 0.4159, 0.9312], ["O", 0.1626, 0.3295, 0.9631], ["O", 0.8866, 0.7203, 0.7882], ["O", 0.1336, 0.0643, 0.8415], ["O", 0.5655, 0.8849, 0.8477], ["O", 0.5499, 0.8505, 0.9056], ["Zr", 0.7304, 0.5686, 0.8182], ["O", 0.4884, 0.0073, 0.6673], ["O", 0.8535, 0.2255, 0.8412], ["O", 0.6567, 0.8441, 0.9611], ["Zr", 0.4819, 0.6719, 0.9344], ["O", 0.8296, 0.6602, 0.6681], ["N", 0.8295, 0.1608, 0.6709], ["Zr", 0.0629, 0.1779, 0.7633], ["O", 0.9891, 0.4743, 0.7266], ["O", 0.7379, 0.1695, 0.7874], ["Hf", 0.6841, 0.5198, 0.9323], ["O", 0.4616, 0.169, 0.7791], ["O", 0.6365, 0.2389, 0.7319], ["Hf", 0.5612, 0.0666, 0.7618], ["O", 0.0108, 0.8149, 0.906], ["N", 0.8539, 0.9763, 0.8554], ["O", 0.4275, 0.3163, 0.8385], ["N", 0.6488, 0.1532, 0.9037], ["O", 0.2559, 0.2518, 0.7881], ["N", 0.1651, 0.3338, 0.6705], ["Zr", 0.504, 0.1845, 0.694], ["N", 0.8486, 0.7164, 0.8509], ["O", 0.6502, 0.3384, 0.9612], ["N", 0.5071, 0.5102, 0.6692]]}, "definitions": "The barrier for holes is the channel's valence edge less the insulator's, and that for electrons is the insulator's conduction edge less the channel's. By our own rule, the glass's valence edge passes over one filled level for every 20 anions, which in oxides usually puts it 0.2 to 0.7 eV under the highest, and with nitrogen can put it further. Its conduction edge passes over up to as many empty levels that are spread over fewer than ten atoms.", "run_times": ["r²SCAN and HSE06 on the channel's crystal (8 atoms): 8 s on 16 vCPUs (Intel Xeon).", "melt, quench and vibrations of the glass with PET-MAD, 6 runs (99 atoms): 913 to 2,389 s each on 4 vCPUs (AMD EPYC, Intel Xeon).", "r²SCAN relaxation of the glass in the DFT code, 6 runs (99 atoms): 178 to 610 s each on 16 vCPUs (Intel Xeon).", "levels of the glass in the DFT code, once with HSE06 and twice with dielectric-dependent PBE0, 6 runs (99 atoms): 324 to 1,142 s each on 16 vCPUs (AMD EPYC, Intel Xeon).", "melt and quench of the insulator on the channel with PET-MAD, 10 runs (272 atoms): 1,339 to 4,068 s each on 16 vCPUs (AMD EPYC).", "r²SCAN relaxation of the stack in the DFT code, 10 runs (368 atoms): 256 to 518 s each on 16 vCPUs (Intel Xeon)."]}